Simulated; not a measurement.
{"formula": "SbBO3", "space_group": "Cc", "property": "infrared spectrum", "method": {"name": "r²SCAN+rVV10, from the harmonic vibrations at Γ and the Born charges, with the response to a field in r²SCAN", "program": "dft", "known_error": "In our tests of r²SCAN on 200 measured infrared and Raman lines of 41 crystals, half of the frequencies were within 1.6% and nine in ten within 7%, soft ones worst, but no intensity was compared with a measurement."}, "notes": ["By symmetry, the optical modes are 13A′ + 14A″, seen in both Raman and infrared spectra.", "Only a few kinds of bond are examined in naming a mode's motion, so it may also stretch others.", "The lines are at their harmonic, transverse frequencies. Stability away from Γ wasn't calculated. Intensities are areas, averaged over directions and for a mole of the formula as it's written. A relative one has the largest as 100. Brackets give the direction of the field that is absorbed. Only the main shares of the kinetic energy are given.", "The values leave out spin–orbit coupling.", "The remaining notes are on the crystal's structure and ground state.", "The gap in r²SCAN+rVV10 is typically 20 to 30% too narrow, by our tests."], "caution": "Some of these results are doubtful; see the notes after them.", "values": {"infrared_active_lines": 27, "strongest_line_cm-1": 1250, "its_intensity_km_per_mol": 2062, "total_intensity_km_per_mol": 5501, "highest_polar_longitudinal_frequency_cm-1": 1414, "lines": [{"frequency_cm-1": 71, "symmetry": "A′ (⊥ b)", "relative_intensity": 0, "raman_active": true, "kinetic_energy": "Sb 61%, O 32%"}, {"frequency_cm-1": 82, "symmetry": "A″ (∥ b)", "relative_intensity": 0, "raman_active": true, "kinetic_energy": "Sb 59%, O 34%"}, {"frequency_cm-1": 103, "symmetry": "A″ (∥ b)", "relative_intensity": 0, "raman_active": true, "kinetic_energy": "O 59%, Sb 38%"}, {"frequency_cm-1": 122, "symmetry": "A′ (⊥ b)", "relative_intensity": 0, "raman_active": true, "kinetic_energy": "O 88%", "motion": "turns BO₃ groups"}, {"frequency_cm-1": 133, "symmetry": "A″ (∥ b)", "relative_intensity": 0, "raman_active": true, "kinetic_energy": "O 55%, Sb 41%"}, {"frequency_cm-1": 155, "symmetry": "A″ (∥ b)", "relative_intensity": 0, "raman_active": true, "kinetic_energy": "O 74%, Sb 23%"}, {"frequency_cm-1": 156, "symmetry": "A′ (⊥ b)", "relative_intensity": 0, "raman_active": true, "kinetic_energy": "O 77%, Sb 18%"}, {"frequency_cm-1": 167, "symmetry": "A′ (⊥ b)", "relative_intensity": 3, "raman_active": true, "kinetic_energy": "O 86%", "motion": "turns BO₃ groups"}, {"frequency_cm-1": 202, "symmetry": "A″ (∥ b)", "relative_intensity": 0, "raman_active": true, "kinetic_energy": "O 84%", "motion": "turns BO₃ groups"}, {"frequency_cm-1": 315, "symmetry": "A″ (∥ b)", "relative_intensity": 12, "raman_active": true, "kinetic_energy": "O 74%, Sb 22%"}, {"frequency_cm-1": 316, "symmetry": "A′ (⊥ b)", "relative_intensity": 10, "raman_active": true, "kinetic_energy": "O 72%, Sb 22%"}, {"frequency_cm-1": 354, "symmetry": "A′ (⊥ b)", "relative_intensity": 9, "raman_active": true, "kinetic_energy": "O 61%, Sb 22%, B 17%"}, {"frequency_cm-1": 414, "symmetry": "A″ (∥ b)", "relative_intensity": 6, "raman_active": true, "kinetic_energy": "O 78%"}, {"frequency_cm-1": 425, "symmetry": "A′ (⊥ b)", "relative_intensity": 7, "raman_active": true, "kinetic_energy": "O 87%"}, {"frequency_cm-1": 429, "symmetry": "A″ (∥ b)", "relative_intensity": 1, "raman_active": true, "kinetic_energy": "O 65%, B 18%, Sb 17%"}, {"frequency_cm-1": 570, "symmetry": "A′ (⊥ b)", "relative_intensity": 3, "raman_active": true, "kinetic_energy": "O 84%", "motion": "bends BO₃ groups"}, {"frequency_cm-1": 583, "symmetry": "A″ (∥ b)", "relative_intensity": 0, "raman_active": true, "kinetic_energy": "O 84%", "motion": "bends BO₃ groups"}, {"frequency_cm-1": 625, "symmetry": "A″ (∥ b)", "relative_intensity": 5, "raman_active": true, "kinetic_energy": "O 77%, B 21%", "motion": "bends BO₃ groups"}, {"frequency_cm-1": 638, "symmetry": "A′ (⊥ b)", "relative_intensity": 0, "raman_active": true, "kinetic_energy": "O 74%, B 23%", "motion": "bends BO₃ groups"}, {"frequency_cm-1": 678, "symmetry": "A′ (⊥ b)", "relative_intensity": 14, "raman_active": true, "kinetic_energy": "B 65%, O 35%", "motion": "bends BO₃ groups"}, {"frequency_cm-1": 738, "symmetry": "A″ (∥ b)", "relative_intensity": 1, "raman_active": true, "kinetic_energy": "B 60%, O 39%", "motion": "bends BO₃ groups"}, {"frequency_cm-1": 991, "symmetry": "A″ (∥ b)", "relative_intensity": 0, "raman_active": true, "kinetic_energy": "O 98%", "motion": "stretches B–O symmetrically"}, {"frequency_cm-1": 993, "symmetry": "A′ (⊥ b)", "relative_intensity": 3, "raman_active": true, "kinetic_energy": "O 99%", "motion": "stretches B–O symmetrically"}, {"frequency_cm-1": 1183, "symmetry": "A′ (⊥ b)", "relative_intensity": 2, "raman_active": true, "kinetic_energy": "B 73%, O 26%", "motion": "stretches B–O antisymmetrically"}, {"frequency_cm-1": 1195, "symmetry": "A″ (∥ b)", "relative_intensity": 88, "raman_active": true, "kinetic_energy": "B 74%, O 26%", "motion": "stretches B–O antisymmetrically"}, {"frequency_cm-1": 1244, "symmetry": "A″ (∥ b)", "relative_intensity": 0, "raman_active": true, "kinetic_energy": "B 73%, O 27%", "motion": "stretches B–O antisymmetrically"}, {"frequency_cm-1": 1250, "symmetry": "A′ (⊥ b)", "relative_intensity": 100, "raman_active": true, "kinetic_energy": "B 74%, O 26%", "motion": "stretches B–O antisymmetrically"}]}, "structure": {"cell": {"a": 4.904, "b": 8.783, "c": 6.389, "beta": 96.12}, "sites": [["Sb", "4a", 0, 0.1587, 0], ["B", "4a", 0.0065, 0.473, 0.8324], ["O", "4a", 0.0665, 0.3219, 0.7949], ["O", "4a", 0.1972, 0.4188, 0.2935], ["O", "4a", 0.2555, 0.0073, 0.894]], "relaxed_in": "r²SCAN+rVV10", "starting_structure": "a calculated one from the Alexandria database"}, "ground_state": {"method": "r²SCAN+rVV10", "program": "dft", "energy_above_hull_meV_per_atom": 93, "magnetic_order": "none"}, "notes_on_the_results": {"notes": ["The second strongest line, at 1195 cm⁻¹, is 88% as strong as the strongest, so a small error could make them change places.", "The Born charges, as means over directions and each element's atoms, are 3.57 for Sb, 2.54 for B and −2.04 for O. A line's dipole needn't follow from the mean Born charges, since their principal values run from 0.78 to 3.60 for B and from −3.88 to −0.90 for O.", "The remaining notes are on the crystal's structure and ground state.", "Another structure of this formula, one built by analogy with a form of BiBO₃, in space group P2_1/c, lies 59 meV per atom below the crystal."]}, "run_times": {"this_property": ["r²SCAN+rVV10 finite-difference Γ-point phonons with their ground state (10 atoms, 75 k-points): 33 s on 16 vCPUs (AMD EPYC).", "r²SCAN DFPT permittivity and Born charges with their ground state (10 atoms, 75 k-points, further k-points of its own for the field's response): 9 s on 16 vCPUs (AMD EPYC).", "Together these used 11 vCPU-minutes."]}}